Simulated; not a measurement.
{"series": "A molecule breaks one of a surface atom's bonds (the etchant: HX; the proton's relay: none; the surface: Si₀.₅Ge₀.₅(100)-(2×1), with one X on each dimer atom; the site: atom 54, (*Ge)(*Si)(*SiX)GeX; the bond: to *SiX (a dimer bond); the atom's end groups: X; the atom's bonds to the solid: 3)", "what_changes": "the halogen X", "about": "These values are gathered from the members' own records, and the series may have further members that aren't given here. A pair of members is compared in the methods that have both. The methods disagree on it if two put it in opposite orders, each by more than any stated margin, and it's otherwise too close to tell if one is within that margin. Signs are counted likewise. A percentage is null where the mean size is within the margin. Agreement between methods doesn't show that they're right.", "quantities": [{"quantity": "the barrier from the lowest earlier minimum on the surface to the saddle, in eV", "methods_and_checks": [{"for": ["F"], "about": "Plane-wave PAW DFT on slabs in VASP 6.6.1, with no zero-point terms. A learned potential proposed the structures, r²SCAN+rVV10 converged them, and any other method is a single point on those. Where 17 saddles from the same search were set against experiments, mostly for small molecules on silicon and metals, r²SCAN+rVV10's energy from the gas was off by 0.38 eV on average (70% of their mean size), and too low in 16. Against seven measured activation energies of eliminations from silanes, halodisilanes and germanes in the gas, r²SCAN+rVV10 with zero-point terms was off by 0.18 eV on average (8%), and missed our mark on the changes between like reactions (0.28 eV off, or about 100% of their mean size). On those molecules ωB97M-V (7%) and CCSD(T) (5%) met our marks. The highest step of one atom's removal didn't predict the measured activation energies of eight whole etches of Si and SiO₂, and missed our mark. Three of those, all by halogens or their atoms, had a stage for which no path to a stable product was found, and the other five were off by 0.8 eV on average (about 80%). These checks, and any counts of repeated searches, are from calculations in our DFT code, another code. The quickest 26 of 28 steps that were searched afresh in both codes had the same sort of outcome, though in one a search found only a part of the path. Their r²SCAN+rVV10 barriers and other energies differed by a mean 0.018 eV (under 2%), and by at most 0.05 eV but for two reaction energies (0.13 and 0.28 eV), whose searches probably found different products. The other 2 weren't compared. RPBE has no dispersion term, so can put a state that dispersion binds, as it does a large adsorbed molecule, far too high. The methods' agreement is therefore also counted without it. A value “on a cluster” is a hybrid's on the slab, corrected to the named method on a cluster that is cut from it, and so isn't independent of that hybrid's."}, {"for": ["Cl"], "about": "Plane-wave PAW DFT on slabs in VASP 6.6.1, with no zero-point terms. A learned potential proposed the structures, r²SCAN+rVV10 converged them, and any other method is a single point on those. Where 17 saddles from the same search were set against experiments, mostly for small molecules on silicon and metals, r²SCAN+rVV10's energy from the gas was off by 0.38 eV on average (70% of their mean size), and too low in 16. Against seven measured activation energies of eliminations from silanes, halodisilanes and germanes in the gas, r²SCAN+rVV10 with zero-point terms was off by 0.18 eV on average (8%), and missed our mark on the changes between like reactions (0.28 eV off, or about 100% of their mean size). On those molecules ωB97M-V (7%) and CCSD(T) (5%) met our marks. The highest step of one atom's removal didn't predict the measured activation energies of eight whole etches of Si and SiO₂, and missed our mark. Three of those, all by halogens or their atoms, had a stage for which no path to a stable product was found, and the other five were off by 0.8 eV on average (about 80%). These checks, and any counts of repeated searches, are from calculations in our DFT code, another code. The quickest 26 of 28 steps that were searched afresh in both codes had the same sort of outcome, though in one a search found only a part of the path. Their r²SCAN+rVV10 barriers and other energies differed by a mean 0.018 eV (under 2%), and by at most 0.05 eV but for two reaction energies (0.13 and 0.28 eV), whose searches probably found different products. The other 2 weren't compared. RPBE has no dispersion term, so can put a state that dispersion binds, as it does a large adsorbed molecule, far too high. The methods' agreement is therefore also counted without it."}], "members": [{"member": "F", "note": "Its own record lists a doubt.", "r²SCAN+rVV10": 1.69, "HSE06-D3(BJ)": 1.72, "rev-vdW-DF2": 1.55, "RPBE": 1.57, "ωB97M-V on a cluster": 1.79}, {"member": "Cl", "note": "Its own record lists a doubt. ", "r²SCAN+rVV10": 1.63, "HSE06-D3(BJ)": 1.81, "rev-vdW-DF2": 1.49, "RPBE": 2.21}], "agreement": {"margin": 0.03, "all methods but RPBE and ωB97M-V on a cluster": {"on_each_member's_sign": {"agree": 2, "disagree": 0}, "on_each_pair's_order": {"agree": 0, "disagree": 1}}, "all methods": {"on_each_member's_sign": {"agree": 2, "disagree": 0}, "on_each_pair's_order": {"agree": 0, "disagree": 1}}, "HSE06-D3(BJ) against r²SCAN+rVV10": {"on_each_member's_sign": {"agree": 2, "disagree": 0}, "on_each_pair's_order": {"agree": 0, "disagree": 1}, "mean_difference": 0.105, "mean_absolute_difference_as_percent_of_the_mean_size": 6.3, "mean_absolute_difference_in_changes_between_members_as_percent_of_their_mean_size": 250.0}, "rev-vdW-DF2 against r²SCAN+rVV10": {"on_each_member's_sign": {"agree": 2, "disagree": 0}, "on_each_pair's_order": {"agree": 1, "disagree": 0}, "mean_difference": -0.14, "mean_absolute_difference_as_percent_of_the_mean_size": 8.4, "mean_absolute_difference_in_changes_between_members_as_percent_of_their_mean_size": 0.0}, "RPBE against r²SCAN+rVV10": {"on_each_member's_sign": {"agree": 2, "disagree": 0}, "on_each_pair's_order": {"agree": 0, "disagree": 1}, "mean_difference": 0.23, "mean_absolute_difference_as_percent_of_the_mean_size": 21.1, "mean_absolute_difference_in_changes_between_members_as_percent_of_their_mean_size": 1166.7}}}, {"quantity": "the largest rise on the whole way from the reactants to the products, any desorption included, in eV", "methods_and_checks": [{"for": ["F"], "about": "Plane-wave PAW DFT on slabs in VASP 6.6.1, with no zero-point terms. A learned potential proposed the structures, r²SCAN+rVV10 converged them, and any other method is a single point on those. Where 17 saddles from the same search were set against experiments, mostly for small molecules on silicon and metals, r²SCAN+rVV10's energy from the gas was off by 0.38 eV on average (70% of their mean size), and too low in 16. Against seven measured activation energies of eliminations from silanes, halodisilanes and germanes in the gas, r²SCAN+rVV10 with zero-point terms was off by 0.18 eV on average (8%), and missed our mark on the changes between like reactions (0.28 eV off, or about 100% of their mean size). On those molecules ωB97M-V (7%) and CCSD(T) (5%) met our marks. The highest step of one atom's removal didn't predict the measured activation energies of eight whole etches of Si and SiO₂, and missed our mark. Three of those, all by halogens or their atoms, had a stage for which no path to a stable product was found, and the other five were off by 0.8 eV on average (about 80%). These checks, and any counts of repeated searches, are from calculations in our DFT code, another code. The quickest 26 of 28 steps that were searched afresh in both codes had the same sort of outcome, though in one a search found only a part of the path. Their r²SCAN+rVV10 barriers and other energies differed by a mean 0.018 eV (under 2%), and by at most 0.05 eV but for two reaction energies (0.13 and 0.28 eV), whose searches probably found different products. The other 2 weren't compared. RPBE has no dispersion term, so can put a state that dispersion binds, as it does a large adsorbed molecule, far too high. The methods' agreement is therefore also counted without it. A value “on a cluster” is a hybrid's on the slab, corrected to the named method on a cluster that is cut from it, and so isn't independent of that hybrid's."}, {"for": ["Cl"], "about": "Plane-wave PAW DFT on slabs in VASP 6.6.1, with no zero-point terms. A learned potential proposed the structures, r²SCAN+rVV10 converged them, and any other method is a single point on those. Where 17 saddles from the same search were set against experiments, mostly for small molecules on silicon and metals, r²SCAN+rVV10's energy from the gas was off by 0.38 eV on average (70% of their mean size), and too low in 16. Against seven measured activation energies of eliminations from silanes, halodisilanes and germanes in the gas, r²SCAN+rVV10 with zero-point terms was off by 0.18 eV on average (8%), and missed our mark on the changes between like reactions (0.28 eV off, or about 100% of their mean size). On those molecules ωB97M-V (7%) and CCSD(T) (5%) met our marks. The highest step of one atom's removal didn't predict the measured activation energies of eight whole etches of Si and SiO₂, and missed our mark. Three of those, all by halogens or their atoms, had a stage for which no path to a stable product was found, and the other five were off by 0.8 eV on average (about 80%). These checks, and any counts of repeated searches, are from calculations in our DFT code, another code. The quickest 26 of 28 steps that were searched afresh in both codes had the same sort of outcome, though in one a search found only a part of the path. Their r²SCAN+rVV10 barriers and other energies differed by a mean 0.018 eV (under 2%), and by at most 0.05 eV but for two reaction energies (0.13 and 0.28 eV), whose searches probably found different products. The other 2 weren't compared. RPBE has no dispersion term, so can put a state that dispersion binds, as it does a large adsorbed molecule, far too high. The methods' agreement is therefore also counted without it."}], "members": [{"member": "F", "note": "Its own record lists a doubt.", "r²SCAN+rVV10": 1.69, "HSE06-D3(BJ)": 1.72, "rev-vdW-DF2": 1.55, "RPBE": 1.57, "ωB97M-V on a cluster": 1.79}, {"member": "Cl", "note": "Its own record lists a doubt. ", "r²SCAN+rVV10": 1.63, "HSE06-D3(BJ)": 1.81, "rev-vdW-DF2": 1.49, "RPBE": 2.25}], "agreement": {"margin": 0.03, "all methods but RPBE and ωB97M-V on a cluster": {"on_each_member's_sign": {"agree": 2, "disagree": 0}, "on_each_pair's_order": {"agree": 0, "disagree": 1}}, "all methods": {"on_each_member's_sign": {"agree": 2, "disagree": 0}, "on_each_pair's_order": {"agree": 0, "disagree": 1}}, "HSE06-D3(BJ) against r²SCAN+rVV10": {"on_each_member's_sign": {"agree": 2, "disagree": 0}, "on_each_pair's_order": {"agree": 0, "disagree": 1}, "mean_difference": 0.105, "mean_absolute_difference_as_percent_of_the_mean_size": 6.3, "mean_absolute_difference_in_changes_between_members_as_percent_of_their_mean_size": 250.0}, "rev-vdW-DF2 against r²SCAN+rVV10": {"on_each_member's_sign": {"agree": 2, "disagree": 0}, "on_each_pair's_order": {"agree": 1, "disagree": 0}, "mean_difference": -0.14, "mean_absolute_difference_as_percent_of_the_mean_size": 8.4, "mean_absolute_difference_in_changes_between_members_as_percent_of_their_mean_size": 0.0}, "RPBE against r²SCAN+rVV10": {"on_each_member's_sign": {"agree": 2, "disagree": 0}, "on_each_pair's_order": {"agree": 0, "disagree": 1}, "mean_difference": 0.25, "mean_absolute_difference_as_percent_of_the_mean_size": 22.3, "mean_absolute_difference_in_changes_between_members_as_percent_of_their_mean_size": 1233.3}}}, {"quantity": "the saddle's energy from the gas, in eV", "methods_and_checks": [{"for": ["F"], "about": "Plane-wave PAW DFT on slabs in VASP 6.6.1, with no zero-point terms. A learned potential proposed the structures, r²SCAN+rVV10 converged them, and any other method is a single point on those. Where 17 saddles from the same search were set against experiments, mostly for small molecules on silicon and metals, r²SCAN+rVV10's energy from the gas was off by 0.38 eV on average (70% of their mean size), and too low in 16. Against seven measured activation energies of eliminations from silanes, halodisilanes and germanes in the gas, r²SCAN+rVV10 with zero-point terms was off by 0.18 eV on average (8%), and missed our mark on the changes between like reactions (0.28 eV off, or about 100% of their mean size). On those molecules ωB97M-V (7%) and CCSD(T) (5%) met our marks. The highest step of one atom's removal didn't predict the measured activation energies of eight whole etches of Si and SiO₂, and missed our mark. Three of those, all by halogens or their atoms, had a stage for which no path to a stable product was found, and the other five were off by 0.8 eV on average (about 80%). These checks, and any counts of repeated searches, are from calculations in our DFT code, another code. The quickest 26 of 28 steps that were searched afresh in both codes had the same sort of outcome, though in one a search found only a part of the path. Their r²SCAN+rVV10 barriers and other energies differed by a mean 0.018 eV (under 2%), and by at most 0.05 eV but for two reaction energies (0.13 and 0.28 eV), whose searches probably found different products. The other 2 weren't compared. RPBE has no dispersion term, so can put a state that dispersion binds, as it does a large adsorbed molecule, far too high. The methods' agreement is therefore also counted without it. A value “on a cluster” is a hybrid's on the slab, corrected to the named method on a cluster that is cut from it, and so isn't independent of that hybrid's."}, {"for": ["Cl"], "about": "Plane-wave PAW DFT on slabs in VASP 6.6.1, with no zero-point terms. A learned potential proposed the structures, r²SCAN+rVV10 converged them, and any other method is a single point on those. Where 17 saddles from the same search were set against experiments, mostly for small molecules on silicon and metals, r²SCAN+rVV10's energy from the gas was off by 0.38 eV on average (70% of their mean size), and too low in 16. Against seven measured activation energies of eliminations from silanes, halodisilanes and germanes in the gas, r²SCAN+rVV10 with zero-point terms was off by 0.18 eV on average (8%), and missed our mark on the changes between like reactions (0.28 eV off, or about 100% of their mean size). On those molecules ωB97M-V (7%) and CCSD(T) (5%) met our marks. The highest step of one atom's removal didn't predict the measured activation energies of eight whole etches of Si and SiO₂, and missed our mark. Three of those, all by halogens or their atoms, had a stage for which no path to a stable product was found, and the other five were off by 0.8 eV on average (about 80%). These checks, and any counts of repeated searches, are from calculations in our DFT code, another code. The quickest 26 of 28 steps that were searched afresh in both codes had the same sort of outcome, though in one a search found only a part of the path. Their r²SCAN+rVV10 barriers and other energies differed by a mean 0.018 eV (under 2%), and by at most 0.05 eV but for two reaction energies (0.13 and 0.28 eV), whose searches probably found different products. The other 2 weren't compared. RPBE has no dispersion term, so can put a state that dispersion binds, as it does a large adsorbed molecule, far too high. The methods' agreement is therefore also counted without it."}], "members": [{"member": "F", "note": "Its own record lists a doubt.", "r²SCAN+rVV10": 1.09, "HSE06-D3(BJ)": 1.25, "rev-vdW-DF2": 1.04, "RPBE": 1.45, "ωB97M-V on a cluster": 1.3}, {"member": "Cl", "note": "Its own record lists a doubt. ", "r²SCAN+rVV10": 1.47, "HSE06-D3(BJ)": 1.63, "rev-vdW-DF2": 1.33, "RPBE": 2.25}], "agreement": {"margin": 0.03, "all methods but RPBE and ωB97M-V on a cluster": {"on_each_member's_sign": {"agree": 2, "disagree": 0}, "on_each_pair's_order": {"agree": 1, "disagree": 0}}, "all methods": {"on_each_member's_sign": {"agree": 2, "disagree": 0}, "on_each_pair's_order": {"agree": 1, "disagree": 0}}, "HSE06-D3(BJ) against r²SCAN+rVV10": {"on_each_member's_sign": {"agree": 2, "disagree": 0}, "on_each_pair's_order": {"agree": 1, "disagree": 0}, "mean_difference": 0.16, "mean_absolute_difference_as_percent_of_the_mean_size": 12.5, "mean_absolute_difference_in_changes_between_members_as_percent_of_their_mean_size": 0.0}, "rev-vdW-DF2 against r²SCAN+rVV10": {"on_each_member's_sign": {"agree": 2, "disagree": 0}, "on_each_pair's_order": {"agree": 1, "disagree": 0}, "mean_difference": -0.095, "mean_absolute_difference_as_percent_of_the_mean_size": 7.4, "mean_absolute_difference_in_changes_between_members_as_percent_of_their_mean_size": 23.7}, "RPBE against r²SCAN+rVV10": {"on_each_member's_sign": {"agree": 2, "disagree": 0}, "on_each_pair's_order": {"agree": 1, "disagree": 0}, "mean_difference": 0.57, "mean_absolute_difference_as_percent_of_the_mean_size": 44.5, "mean_absolute_difference_in_changes_between_members_as_percent_of_their_mean_size": 110.5}}}, {"quantity": "the adsorption energy, in eV", "methods_and_checks": [{"for": ["F"], "about": "Plane-wave PAW DFT on slabs in VASP 6.6.1, with no zero-point terms. A learned potential proposed the structures, r²SCAN+rVV10 converged them, and any other method is a single point on those. Where 17 saddles from the same search were set against experiments, mostly for small molecules on silicon and metals, r²SCAN+rVV10's energy from the gas was off by 0.38 eV on average (70% of their mean size), and too low in 16. Against seven measured activation energies of eliminations from silanes, halodisilanes and germanes in the gas, r²SCAN+rVV10 with zero-point terms was off by 0.18 eV on average (8%), and missed our mark on the changes between like reactions (0.28 eV off, or about 100% of their mean size). On those molecules ωB97M-V (7%) and CCSD(T) (5%) met our marks. The highest step of one atom's removal didn't predict the measured activation energies of eight whole etches of Si and SiO₂, and missed our mark. Three of those, all by halogens or their atoms, had a stage for which no path to a stable product was found, and the other five were off by 0.8 eV on average (about 80%). These checks, and any counts of repeated searches, are from calculations in our DFT code, another code. The quickest 26 of 28 steps that were searched afresh in both codes had the same sort of outcome, though in one a search found only a part of the path. Their r²SCAN+rVV10 barriers and other energies differed by a mean 0.018 eV (under 2%), and by at most 0.05 eV but for two reaction energies (0.13 and 0.28 eV), whose searches probably found different products. The other 2 weren't compared. RPBE has no dispersion term, so can put a state that dispersion binds, as it does a large adsorbed molecule, far too high. The methods' agreement is therefore also counted without it. A value “on a cluster” is a hybrid's on the slab, corrected to the named method on a cluster that is cut from it, and so isn't independent of that hybrid's."}, {"for": ["Cl"], "about": "Plane-wave PAW DFT on slabs in VASP 6.6.1, with no zero-point terms. A learned potential proposed the structures, r²SCAN+rVV10 converged them, and any other method is a single point on those. Where 17 saddles from the same search were set against experiments, mostly for small molecules on silicon and metals, r²SCAN+rVV10's energy from the gas was off by 0.38 eV on average (70% of their mean size), and too low in 16. Against seven measured activation energies of eliminations from silanes, halodisilanes and germanes in the gas, r²SCAN+rVV10 with zero-point terms was off by 0.18 eV on average (8%), and missed our mark on the changes between like reactions (0.28 eV off, or about 100% of their mean size). On those molecules ωB97M-V (7%) and CCSD(T) (5%) met our marks. The highest step of one atom's removal didn't predict the measured activation energies of eight whole etches of Si and SiO₂, and missed our mark. Three of those, all by halogens or their atoms, had a stage for which no path to a stable product was found, and the other five were off by 0.8 eV on average (about 80%). These checks, and any counts of repeated searches, are from calculations in our DFT code, another code. The quickest 26 of 28 steps that were searched afresh in both codes had the same sort of outcome, though in one a search found only a part of the path. Their r²SCAN+rVV10 barriers and other energies differed by a mean 0.018 eV (under 2%), and by at most 0.05 eV but for two reaction energies (0.13 and 0.28 eV), whose searches probably found different products. The other 2 weren't compared. RPBE has no dispersion term, so can put a state that dispersion binds, as it does a large adsorbed molecule, far too high. The methods' agreement is therefore also counted without it."}], "members": [{"member": "F", "note": "Its own record lists a doubt.", "r²SCAN+rVV10": -0.6, "HSE06-D3(BJ)": -0.47, "rev-vdW-DF2": -0.51, "RPBE": -0.12, "ωB97M-V on a cluster": -0.49}, {"member": "Cl", "note": "Its own record lists a doubt.", "r²SCAN+rVV10": -0.17, "HSE06-D3(BJ)": -0.18, "rev-vdW-DF2": -0.16, "RPBE": 0.04}], "agreement": {"margin": 0.03, "all methods but RPBE and ωB97M-V on a cluster": {"on_each_member's_sign": {"agree": 2, "disagree": 0}, "on_each_pair's_order": {"agree": 1, "disagree": 0}}, "all methods": {"on_each_member's_sign": {"agree": 1, "disagree": 1}, "on_each_pair's_order": {"agree": 1, "disagree": 0}}, "HSE06-D3(BJ) against r²SCAN+rVV10": {"on_each_member's_sign": {"agree": 2, "disagree": 0}, "on_each_pair's_order": {"agree": 1, "disagree": 0}, "mean_difference": 0.06, "mean_absolute_difference_as_percent_of_the_mean_size": 18.2, "mean_absolute_difference_in_changes_between_members_as_percent_of_their_mean_size": 32.6}, "rev-vdW-DF2 against r²SCAN+rVV10": {"on_each_member's_sign": {"agree": 2, "disagree": 0}, "on_each_pair's_order": {"agree": 1, "disagree": 0}, "mean_difference": 0.05, "mean_absolute_difference_as_percent_of_the_mean_size": 13.0, "mean_absolute_difference_in_changes_between_members_as_percent_of_their_mean_size": 18.6}, "RPBE against r²SCAN+rVV10": {"on_each_member's_sign": {"agree": 1, "disagree": 1}, "on_each_pair's_order": {"agree": 1, "disagree": 0}, "mean_difference": 0.345, "mean_absolute_difference_as_percent_of_the_mean_size": 89.6, "mean_absolute_difference_in_changes_between_members_as_percent_of_their_mean_size": 62.8}}}, {"quantity": "the reaction energy, in eV", "methods_and_checks": [{"for": ["F"], "about": "Plane-wave PAW DFT on slabs in VASP 6.6.1, with no zero-point terms. A learned potential proposed the structures, r²SCAN+rVV10 converged them, and any other method is a single point on those. Where 17 saddles from the same search were set against experiments, mostly for small molecules on silicon and metals, r²SCAN+rVV10's energy from the gas was off by 0.38 eV on average (70% of their mean size), and too low in 16. Against seven measured activation energies of eliminations from silanes, halodisilanes and germanes in the gas, r²SCAN+rVV10 with zero-point terms was off by 0.18 eV on average (8%), and missed our mark on the changes between like reactions (0.28 eV off, or about 100% of their mean size). On those molecules ωB97M-V (7%) and CCSD(T) (5%) met our marks. The highest step of one atom's removal didn't predict the measured activation energies of eight whole etches of Si and SiO₂, and missed our mark. Three of those, all by halogens or their atoms, had a stage for which no path to a stable product was found, and the other five were off by 0.8 eV on average (about 80%). These checks, and any counts of repeated searches, are from calculations in our DFT code, another code. The quickest 26 of 28 steps that were searched afresh in both codes had the same sort of outcome, though in one a search found only a part of the path. Their r²SCAN+rVV10 barriers and other energies differed by a mean 0.018 eV (under 2%), and by at most 0.05 eV but for two reaction energies (0.13 and 0.28 eV), whose searches probably found different products. The other 2 weren't compared. RPBE has no dispersion term, so can put a state that dispersion binds, as it does a large adsorbed molecule, far too high. The methods' agreement is therefore also counted without it. A value “on a cluster” is a hybrid's on the slab, corrected to the named method on a cluster that is cut from it, and so isn't independent of that hybrid's."}, {"for": ["Cl"], "about": "Plane-wave PAW DFT on slabs in VASP 6.6.1, with no zero-point terms. A learned potential proposed the structures, r²SCAN+rVV10 converged them, and any other method is a single point on those. Where 17 saddles from the same search were set against experiments, mostly for small molecules on silicon and metals, r²SCAN+rVV10's energy from the gas was off by 0.38 eV on average (70% of their mean size), and too low in 16. Against seven measured activation energies of eliminations from silanes, halodisilanes and germanes in the gas, r²SCAN+rVV10 with zero-point terms was off by 0.18 eV on average (8%), and missed our mark on the changes between like reactions (0.28 eV off, or about 100% of their mean size). On those molecules ωB97M-V (7%) and CCSD(T) (5%) met our marks. The highest step of one atom's removal didn't predict the measured activation energies of eight whole etches of Si and SiO₂, and missed our mark. Three of those, all by halogens or their atoms, had a stage for which no path to a stable product was found, and the other five were off by 0.8 eV on average (about 80%). These checks, and any counts of repeated searches, are from calculations in our DFT code, another code. The quickest 26 of 28 steps that were searched afresh in both codes had the same sort of outcome, though in one a search found only a part of the path. Their r²SCAN+rVV10 barriers and other energies differed by a mean 0.018 eV (under 2%), and by at most 0.05 eV but for two reaction energies (0.13 and 0.28 eV), whose searches probably found different products. The other 2 weren't compared. RPBE has no dispersion term, so can put a state that dispersion binds, as it does a large adsorbed molecule, far too high. The methods' agreement is therefore also counted without it."}], "members": [{"member": "F", "note": "Its own record lists a doubt.", "r²SCAN+rVV10": -0.89, "HSE06-D3(BJ)": -0.63, "rev-vdW-DF2": -0.72, "RPBE": -0.22, "ωB97M-V on a cluster": -0.82}, {"member": "Cl", "note": "Its own record lists a doubt. It's to the lowest product found. The path's own is +0.08 eV in r²SCAN+rVV10. ", "r²SCAN+rVV10": -0.16, "HSE06-D3(BJ)": -0.13, "rev-vdW-DF2": -0.11, "RPBE": 0.88}], "agreement": {"margin": 0.03, "all methods but RPBE and ωB97M-V on a cluster": {"on_each_member's_sign": {"agree": 2, "disagree": 0}, "on_each_pair's_order": {"agree": 1, "disagree": 0}}, "all methods": {"on_each_member's_sign": {"agree": 1, "disagree": 1}, "on_each_pair's_order": {"agree": 1, "disagree": 0}}, "HSE06-D3(BJ) against r²SCAN+rVV10": {"on_each_member's_sign": {"agree": 2, "disagree": 0}, "on_each_pair's_order": {"agree": 1, "disagree": 0}, "mean_difference": 0.145, "mean_absolute_difference_as_percent_of_the_mean_size": 27.6, "mean_absolute_difference_in_changes_between_members_as_percent_of_their_mean_size": 31.5}, "rev-vdW-DF2 against r²SCAN+rVV10": {"on_each_member's_sign": {"agree": 2, "disagree": 0}, "on_each_pair's_order": {"agree": 1, "disagree": 0}, "mean_difference": 0.11, "mean_absolute_difference_as_percent_of_the_mean_size": 21.0, "mean_absolute_difference_in_changes_between_members_as_percent_of_their_mean_size": 16.4}, "RPBE against r²SCAN+rVV10": {"on_each_member's_sign": {"agree": 1, "disagree": 1}, "on_each_pair's_order": {"agree": 1, "disagree": 0}, "mean_difference": 0.855, "mean_absolute_difference_as_percent_of_the_mean_size": 162.9, "mean_absolute_difference_in_changes_between_members_as_percent_of_their_mean_size": 50.7}}}]}